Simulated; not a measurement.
{"formula": "Hf2Ru5InB2", "space_group": "P4/mbm", "property": "relaxed structure and formation energy", "method": {"name": "r²SCAN", "program": "dft", "known_error": "On alloys and other crystals with few anions or none in our tests, it missed measured formation enthalpies by 0.05 eV per atom and volumes by 1.5% on average. Its competing phases and elements may have used any of our builds. Put on one zero, their energies agreed within 0.13 meV per atom in nine of ten, but about one magnetic run in fifty ended in another state."}, "notes": ["A learned potential took the relaxation's first steps, and DFT finished it. No distortion of lower symmetry was looked for, except any that an order of spins or orbitals brings, so the crystal may be unstable against one.", "The values with spin–orbit coupling rest on a further run, with no atom moved. All the others leave it out.", "The hull is built from a list of measured and predicted phases of these elements, in the same method. Most of those were relaxed by a learned potential and then loosely by DFT, which in a few left the potential's cell as it was.", "In our tests the cohesive energies of 22 transition metals missed by 0.4 eV per atom on average, and a compound carries its elements' errors in proportion.", "The states at the Fermi level are averaged over about 0.1 eV.", "A label such as Ru1 counts that element's sites, in the structure's order.", "Our list of phases has no other structure of this formula, so none was compared."], "values": {"formation_energy_eV_per_atom": -0.597, "energy_above_hull_meV_per_atom": 0, "cohesive_energy_eV_per_atom": 6.5, "band_gap_eV": 0.0, "states_at_fermi_level_per_eV_per_atom": 0.63, "unenhanced_sommerfeld_coefficient_mJ_per_K2_per_mol_of_atoms": 1.49, "density_g_per_cm3": 12.0, "volume_Å3_per_atom": 13.82, "magnetic_order": "none", "formation_energy_with_spin_orbit_eV_per_atom": -0.599, "band_gap_with_spin_orbit_eV": 0.0, "states_at_fermi_level_with_spin_orbit_per_eV_per_atom": 0.63, "dimensions_of_bonding": 3, "is_polar": false, "nearest_neighbours_Å": {"Ru–B": 2.18, "Hf–B": 2.7, "Ru–In": 2.7}, "neighbours": {"Hf": "3 B (1 at 2.70 and 2 at 2.86 Å), 10 Ru (2 at 2.81, 4 at 2.88 and 4 at 2.96 Å) and 2 Hf at 3.09 Å", "Ru1": "4 B at 2.25 Å, 6 Ru (4 at 2.71 and 2 at 3.09 Å) and 4 Hf at 2.81 Å", "Ru2": "2 B at 2.18 Å (90° apart), 2 In at 2.70 Å, 6 Ru (2 at 2.71 to 2.75 and 4 at 3.09 to 3.12 Å) and 4 Hf (2 at 2.88 and 2 at 2.96 Å)", "In": "8 Ru at 2.70 Å and 2 In at 3.09 Å", "B": "6 Ru (4 at 2.18 and 2 at 2.25 Å) and 3 Hf (1 at 2.70 and 2 at 2.86 Å)"}, "shortest_distances_of_other_pairs_Å": {"Hf–In": 3.49}, "lowest_mixture_of_other_formulas": [{"formula": "Hf3Ru5B2", "space_group": "P4/mbm", "share_of_atoms": 0.5, "formation_energy_eV_per_atom": -0.73, "structure_is_by_analogy": true}, {"formula": "Hf2Ru5B4", "space_group": "Pbam", "share_of_atoms": 0.275, "formation_energy_eV_per_atom": -0.624, "structure_is_by_analogy": true}, {"formula": "RuIn3", "space_group": "P4_2/mnm", "share_of_atoms": 0.133, "formation_energy_eV_per_atom": -0.243, "structure_is_from": "the Materials Project"}, {"formula": "Ru", "share_of_atoms": 0.092}], "energy_above_that_mixture_meV_per_atom": -27}, "structure": {"cell": {"a": 9.45, "c": 3.094}, "sites": [["Hf", "4g", 0.1755, 0.6755, 0], ["Ru", "2c", 0, 0.5, 0.5], ["Ru", "8j", 0.0717, 0.2225, 0.5], ["In", "2a", 0, 0, 0], ["B", "4g", 0.3775, 0.8775, 0]], "relaxed_in": "r²SCAN", "before_relaxation": {"source": "a calculated one from the Alexandria database", "space_group": "P4/mbm", "cell": {"a": 9.518, "c": 3.114}, "sites": [["Hf", "4g", 0.1756, 0.6756, 0], ["Ru", "2c", 0, 0.5, 0.5], ["Ru", "8j", 0.0714, 0.223, 0.5], ["In", "2a", 0, 0, 0], ["B", "4g", 0.3773, 0.8773, 0]]}}, "notes_on_the_results": {"notes": ["The formation energy is relative to hcp Hf, hcp Ru, tetragonal In and α-rhombohedral B.", "The relaxed crystal is itself among the listed phases, one from Alexandria.", "No lower state came from starting with parallel or opposed spins."]}, "run_times": {"relaxation_and_ground_state": ["The learned potential PET-MAD, first guess at the structure, which DFT may not use (20 atoms): 12 s on 4 vCPUs (Intel Xeon).", "r²SCAN single point, 7 runs (20 atoms): from 28 s (112 k-points, light settings) to 71 s (112 k-points, spin-polarised, light settings) on 4 vCPUs (Intel Xeon), summing to 6.0 min.", "r²SCAN single point, 6 runs: from 8 s to 29 s (both of those: 20 atoms, 112 k-points, spin-polarised, light settings) on 16 vCPUs, summing to 96 s.", "r²SCAN relaxation, 2 runs (20 atoms): 16 s (144 k-points, 5 steps) and 23 s (324 k-points, 4 steps) on 16 vCPUs.", "r²SCAN single point with band energies (20 atoms, 162 k-points, bands at 108 k-points): 23 s on 16 vCPUs (Intel Xeon).", "r²SCAN single point with density of states (20 atoms, 90 k-points, 720-point k-mesh for the density of states): 25 s on 16 vCPUs (Intel Xeon).", "r²SCAN+SOC single point with density of states (20 atoms, 90 k-points, 720-point k-mesh for the density of states): 48 s on 16 vCPUs (AMD EPYC).", "Together these used 87 vCPU-minutes."]}}